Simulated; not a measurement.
{"formula": "PbRh2(SeO3)4", "space_group": "P1", "property": "relaxed structure and formation energy", "method": {"name": "r²SCAN", "program": "our DFT code", "known_error": "On oxides and halides in our tests, it missed measured formation enthalpies by 0.07 eV per atom and volumes by 1% on average. Its competing phases and elements may have used any of our builds. Put on one zero, their energies agreed within 0.13 meV per atom in nine of ten, but about one magnetic run in fifty ended in another state."}, "notes": ["A learned potential took the relaxation's first steps, and DFT finished it. No distortion of lower symmetry was looked for, except any that an order of spins or orbitals brings, so the crystal may be unstable against one.", "The values with spin–orbit coupling rest on a further run, with no atom moved. All the others leave it out. In our tests on six compounds, our DFT code and VASP differed by 0.01 eV per atom on average in the coupling's effect on the formation energy.", "The hull is built from a list of measured and predicted phases of these elements, in the same method. Most of those were relaxed by a learned potential and then loosely by DFT, which in a few left the potential's cell as it was.", "In our tests the cohesive energies of 22 transition metals missed by 0.4 eV per atom on average, and a compound carries its elements' errors in proportion.", "Without spin–orbit coupling, which lowers free atoms of Tl, Pb, Bi and Po, the cohesive energy is too high.", "A label such as Rh1 counts that element's sites, in the structure's order.", "The formation energy is relative to fcc Pb, fcc Rh, trigonal Se and O₂ molecules.", "Our list of phases has no other structure of this formula, so none was compared.", "In our tests on compounds of Rh, Ir, Pd, Pt or Au with oxygen or a halogen, the gap in r²SCAN was typically 30 to 50% narrower than HSE06's, which may itself be too wide."], "values": {"formation_energy_eV_per_atom": -0.921, "energy_above_hull_meV_per_atom": 0, "cohesive_energy_eV_per_atom": 3.97, "band_gap_eV": 1.71, "gap_is_direct": false, "least_direct_gap_eV": 1.97, "density_g_per_cm3": 5.72, "volume_Å3_per_atom": 14.08, "magnetic_order": "none", "formation_energy_with_spin_orbit_eV_per_atom": -0.903, "band_gap_with_spin_orbit_eV": 1.67, "least_direct_gap_with_spin_orbit_eV": 1.91, "dimensions_of_bonding": 3, "is_polar": true, "nearest_neighbours_Å": {"Se–O": 1.69, "Rh–O": 2.01, "Pb–O": 2.48}, "neighbours": {"Pb": "6 O at 2.48 to 2.74 Å [1 more O at 3.04 Å]", "Rh1 and Rh2": "6 O at 2.01 to 2.07 Å [RhO₆ octahedron, angles 82 to 98°]", "Se1, Se2, Se3 and Se4": "3 O at 1.69 to 1.76 Å [SeO₃ trigonal pyramid]", "O1, O5, O7, O8, O9 and O12": "1 Se at 1.69 to 1.73 Å and 1 Rh at 2.01 to 2.04 Å (Se–O–Rh 120 to 136°)", "O2, O3, O4, O6, O10 and O11": "1 Se at 1.71 to 1.76 Å, 1 Rh at 2.02 to 2.07 Å (Se–O–Rh 116 to 126°) and 1 Pb at 2.48 to 2.74 Å"}, "shortest_distances_of_other_pairs_Å": {"Pb–Rh": 3.72}, "lowest_mixture_of_other_formulas": [{"formula": "PbSe2O5", "space_group": "P2_1/c", "share_of_atoms": 0.421, "formation_energy_eV_per_atom": -0.983, "structure_is_from": "the Materials Project"}, {"formula": "RhO2", "space_group": "P4_2/mnm", "share_of_atoms": 0.289, "formation_energy_eV_per_atom": -0.956, "structure_is_from": "the Materials Project"}, {"formula": "SeO2", "space_group": "P4_2/mbc", "share_of_atoms": 0.263, "formation_energy_eV_per_atom": -0.705, "structure_is_from": "the Materials Project"}, {"formula": "RhSe2", "space_group": "Pnma", "share_of_atoms": 0.026, "formation_energy_eV_per_atom": -0.517, "structure_is_from": "the Materials Project"}], "energy_above_that_mixture_meV_per_atom": -32}, "structure": {"cell": {"a": 5.216, "b": 6.787, "c": 7.615, "alpha": 85.35, "beta": 91.16, "gamma": 84.86}, "sites": [["Pb", "1a", 0.0664, 0.0115, -0.0132], ["Rh", "1a", 0.4905, 0.5005, 0.0002], ["Rh", "1a", 0.9931, 0.9978, 0.501], ["Se", "1a", 0.4829, 0.2036, 0.667], ["Se", "1a", 0.5118, 0.7914, 0.3318], ["Se", "1a", 1.0017, 0.4473, 0.2535], ["Se", "1a", 0.977, 0.5519, 0.7481], ["O", "1a", 0.0205, 0.7003, 0.5635], ["O", "1a", 0.1445, 0.6545, 0.9155], ["O", "1a", 0.2087, 0.9165, 0.2976], ["O", "1a", 0.2988, 0.0073, 0.6681], ["O", "1a", 0.3131, 0.3714, 0.2086], ["O", "1a", 0.4204, 0.2483, 0.8836], ["O", "1a", 0.555, 0.7562, 0.1117], ["O", "1a", 0.6646, 0.6252, 0.7885], ["O", "1a", 0.6844, 0.9912, 0.339], ["O", "1a", 0.7796, 0.0759, 0.7083], ["O", "1a", 0.8365, 0.3471, 0.0851], ["O", "1a", 0.9652, 0.296, 0.4382]], "relaxed_in": "r²SCAN", "before_relaxation": {"source": "a guess, made by putting other elements into another crystal's structure, and relaxing or resizing it with learned potentials", "space_group": "P1", "cell": {"a": 5.216, "b": 6.845, "c": 7.576, "alpha": 84.56, "beta": 89.86, "gamma": 84.5}, "sites": [["Pb", "1a", 0, 0, 0], ["Rh", "1a", 0.491, 0.4983, 0.0003], ["Rh", "1a", 0.9927, 0.9984, 0.5007], ["Se", "1a", 0.4676, 0.1995, 0.6784], ["Se", "1a", 0.5189, 0.7968, 0.3228], ["Se", "1a", 0.9912, 0.4497, 0.2572], ["Se", "1a", 0.9907, 0.5473, 0.7443], ["O", "1a", 0.0353, 0.7009, 0.5597], ["O", "1a", 0.1415, 0.6478, 0.9161], ["O", "1a", 0.2354, 0.9479, 0.2986], ["O", "1a", 0.2583, 0.021, 0.6892], ["O", "1a", 0.3101, 0.3902, 0.2211], ["O", "1a", 0.433, 0.239, 0.899], ["O", "1a", 0.5477, 0.7578, 0.1017], ["O", "1a", 0.6713, 0.6067, 0.7793], ["O", "1a", 0.7295, 0.9744, 0.3104], ["O", "1a", 0.7512, 0.0494, 0.7039], ["O", "1a", 0.8412, 0.3497, 0.085], ["O", "1a", 0.9472, 0.2953, 0.4414]]}}, "notes_on_the_results": {"notes": ["Through its 6 O, Pb shares edges with 1 Rh and 1 Se, and corners with 4 Rh and 4 Se. Through its 6 O, Rh1 shares corners with 3 Pb and 6 Se. Through its 6 O, Rh2 shares an edge with 1 Pb, and corners with 1 Pb and 6 Se. Through its 3 O, Se1 shares an edge with 1 Pb, and corners with 1 Pb and 3 Rh. Through their 3 O, Se2 to Se4 each share corners with 1 Pb and 3 Rh.", "No moments survive from a start with parallel spins.", "The band gap is indirect, from the zone-boundary point k = (0.5, 0.5, 0) to the zone-boundary point k = (0.5, 0, −0.5). The least direct gap lies at the zone-boundary point k = (0.5, 0, −0.5). Here k is in the reciprocal axes of the conventional cell."]}, "run_times": {"relaxation_and_ground_state": ["The learned potential PET-MAD, first guess at the structure, which DFT may not use (19 atoms): 21 s on 4 vCPUs (Intel Xeon).", "Our DFT code, r²SCAN single point, 2 runs (19 atoms): 13 s (40 k-points, spin-polarised) and 20 s (160 k-points) on 16 vCPUs (Intel Xeon).", "Our DFT code, r²SCAN single point (19 atoms, 24 k-points): 9 s on 4 vCPUs (AMD EPYC).", "Our DFT code, r²SCAN relaxation (19 atoms, 40 k-points, 10 steps): 25 s on 16 vCPUs (Intel Xeon).", "Our DFT code, r²SCAN single point with band energies, 3 runs (19 atoms, 40 k-points): from 10 s (bands at 30 k-points) to 34 s (bands at 155 k-points) on 16 vCPUs (Intel Xeon), summing to 64 s.", "Our DFT code, r²SCAN+SOC single point with band energies (19 atoms, 24 k-points, bands at 13 k-points): 17 s on 16 vCPUs (AMD EPYC).", "Together these used 39 vCPU-minutes."]}}